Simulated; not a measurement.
{"formula": "C12H10Mn2N4O10", "space_group": "P2_1/c", "property": "electric field gradients and quadrupole couplings", "method": {"name": "r²SCAN+rVV10", "program": "dft", "known_error": "In our tests on 74 crystals, none a known magnet or with a U, 83 quadrupole couplings lay typically 10% from the measured ones, but small ones can be far off, and in four salts with nearly degenerate d orbitals Fe's Mössbauer splittings were mostly 1.6 to 3 times too large."}, "notes": ["The gradients are for atoms at rest. Vzz is the tensor's principal value of largest size. A coupling is the size of eQVzz/h, for the isotope's tabulated quadrupole moment Q (Stone, IAEA, INDC(NDS)-0833, 2021). A site's number counts its element's sites in the structure's order.", "The gradients are those of the magnetic state, whose order, uneven filling of the orbitals or slight distortion can give a site a gradient or an asymmetry that the structure's symmetry forbids. Where it makes a site's atoms differ, the largest is given. An NQR line leaves out the hyperfine field of that order, which would split it.", "Our tests had no ²H, and no ¹⁴N in a molecule. Where water or a CH₃, NH₃ or NH₄ group turns, a measured coupling is an average, and can be far smaller.", "The remaining notes are on the crystal's structure and ground state.", "Without a U, the gap in r²SCAN+rVV10 of a compound with moments on an open d shell can be several times too narrow.", "r²SCAN+rVV10 can choose the wrong magnetic order, or give one to a crystal that really has none."], "caution": "Some of these results are doubtful; see the notes after them.", "structure": {"cell": {"a": 7.373, "b": 11.158, "c": 10.814, "beta": 121.44}, "sites": [["Mn", "4e", 0.2025, 0.1745, 0.4848], ["C", "4e", 0.2058, 0.1573, 0.7735], ["C", "4e", 0.2293, 0.0728, 0.8905], ["C", "4e", 0.2509, 0.6167, 0.4746], ["C", "4e", 0.2669, 0.0516, 0.1129], ["C", "4e", 0.2698, 0.5718, 0.6004], ["C", "4e", 0.4106, 0.5477, 0.9635], ["O", "4e", 0.1353, 0.6496, 0.1126], ["O", "4e", 0.1532, 0.2368, 0.28], ["O", "4e", 0.2276, 0.5154, 0.9323], ["O", "4e", 0.244, 0.1155, 0.682], ["O", "4e", 0.4613, 0.6487, 0.9411], ["N", "4e", 0.2354, 0.5442, 0.371], ["N", "4e", 0.2426, 0.1243, 0.0067], ["H", "4e", 0.1627, 0.5982, 0.0511], ["H", "4e", 0.1881, 0.6054, 0.2051], ["H", "4e", 0.2516, 0.7119, 0.4557], ["H", "4e", 0.2774, 0.0955, 0.2059], ["H", "4e", 0.2862, 0.6313, 0.6846]], "relaxed_in": "r²SCAN+rVV10", "starting_structure": "a measured one from the Crystallography Open Database"}, "values": {"sites": {"Mn": {"Vzz_1e21_V_per_m2": -1.99, "asymmetry": 0.88, "Vzz_axis": "at 24° to its shortest bond (to O)", "isotope": "55Mn", "quadrupole_coupling_size_MHz": 15.9, "highest_NQR_line_MHz": 4.28}, "C1": {"Vzz_1e21_V_per_m2": 3.42, "asymmetry": 0.2}, "C2": {"Vzz_1e21_V_per_m2": 2.71, "asymmetry": 0.67}, "C3": {"Vzz_1e21_V_per_m2": 4.33, "asymmetry": 0.64}, "C4": {"Vzz_1e21_V_per_m2": 4.01, "asymmetry": 0.72}, "C5": {"Vzz_1e21_V_per_m2": 3.5, "asymmetry": 0.12}, "C6": {"Vzz_1e21_V_per_m2": 3.74, "asymmetry": 0.26}, "O1": {"Vzz_1e21_V_per_m2": -11.9, "asymmetry": 0.88, "isotope": "17O", "quadrupole_coupling_size_MHz": 7.37, "highest_NQR_line_MHz": 1.99}, "O2": {"Vzz_1e21_V_per_m2": -12.2, "asymmetry": 0.56, "isotope": "17O", "quadrupole_coupling_size_MHz": 7.56, "highest_NQR_line_MHz": 2.15}, "O3": {"Vzz_1e21_V_per_m2": -12.2, "asymmetry": 0.51, "isotope": "17O", "quadrupole_coupling_size_MHz": 7.58, "highest_NQR_line_MHz": 2.17}, "O4": {"Vzz_1e21_V_per_m2": -12.3, "asymmetry": 0.65, "isotope": "17O", "quadrupole_coupling_size_MHz": 7.64, "highest_NQR_line_MHz": 2.14}, "O5": {"Vzz_1e21_V_per_m2": -12.5, "asymmetry": 0.42, "isotope": "17O", "quadrupole_coupling_size_MHz": 7.71, "highest_NQR_line_MHz": 2.24}, "N1": {"Vzz_1e21_V_per_m2": -8.97, "asymmetry": 0.31, "isotope": "14N", "quadrupole_coupling_size_MHz": 4.43, "highest_NQR_line_MHz": 3.67}, "N2": {"Vzz_1e21_V_per_m2": -7.61, "asymmetry": 0.23, "isotope": "14N", "quadrupole_coupling_size_MHz": 3.76, "highest_NQR_line_MHz": 3.03}, "H1": {"Vzz_1e21_V_per_m2": 3.66, "asymmetry": 0.09, "isotope": "2H", "quadrupole_coupling_size_MHz": 0.253, "highest_NQR_line_MHz": 0.195}, "H2": {"Vzz_1e21_V_per_m2": 2.88, "asymmetry": 0.12, "isotope": "2H", "quadrupole_coupling_size_MHz": 0.199, "highest_NQR_line_MHz": 0.155}, "H3": {"Vzz_1e21_V_per_m2": 2.71, "asymmetry": 0.06, "isotope": "2H", "quadrupole_coupling_size_MHz": 0.187, "highest_NQR_line_MHz": 0.143}, "H4": {"Vzz_1e21_V_per_m2": 2.66, "asymmetry": 0.06, "isotope": "2H", "quadrupole_coupling_size_MHz": 0.184, "highest_NQR_line_MHz": 0.141}, "H5": {"Vzz_1e21_V_per_m2": 2.77, "asymmetry": 0.05, "isotope": "2H", "quadrupole_coupling_size_MHz": 0.192, "highest_NQR_line_MHz": 0.146}}}, "ground_state": {"method": "r²SCAN+rVV10", "program": "dft", "energy_above_hull_meV_per_atom": 176, "magnetic_order": "antiferromagnetic"}, "notes_on_the_results": {"notes": ["By Löwdin's projections, Mn's d orbitals hold 5.22 electrons, and dxy + dx²−y² − (dxz + dyz)/2 − dz² is −0.01, with z along the axis of Vzz. These counts move charge from anions to cations, so they compare only between sites with like neighbours, and to about 0.03 electron. A positive imbalance makes Vzz more positive, but uneven p orbitals, which aren't counted, often outweigh it.", "Where the asymmetry is near 1, Vzz's sign and axis say little.", "The remaining notes are on the crystal's structure and ground state.", "Its volume ends 5% smaller than in the measured structure from which it began. The calculation leaves out thermal and zero-point expansion."]}, "run_times": {"this_property": ["r²SCAN+rVV10 single point with electric field gradients (76 atoms, 60 k-points, spin-polarised): 2.9 min on 16 vCPUs (AMD EPYC).", "r²SCAN+rVV10 single point (76 atoms, 60 k-points, spin-polarised): 3.9 min on 16 vCPUs (AMD EPYC).", "Together these used 1.8 vCPU-hours."]}}